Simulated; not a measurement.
{"material": "ZnSe/In₀.₂₅Ga₀.₇₅P on Ge(110)", "family": "junctions between semiconductors of different families", "design": {"substrate": "Ge", "face": "110", "first": "ZnSe", "second": "In0.25Ga0.75P"}, "junction": "ZnSe/In₀.₂₅Ga₀.₇₅P on Ge(110)", "substrate": "Ge", "face": "110", "method": "VASP. Each layer is strained to the substrate's lattice and relaxed in r²SCAN+rVV10. Its band edges are HSE06's, plus the shift that spin–orbit coupling gives the valence edge in r²SCAN. A superlattice of the two, relaxed in r²SCAN, lines them up. An alloy's conduction edge is the centre of its lowest unfolded valley. Its valence edge comes from the centre of its cell's three top levels, split again by the standard three-band formula, with its parents' calculated splitting under this strain and the cell's own strength of spin–orbit coupling.", "check_against_measurements": {"summary": "Against 14 measured junctions between families, the barrier for holes missed by 0.38 eV on average and by up to 0.75. Ten have germanium or its tin alloy as one side, six of them from one laboratory, and all ten steps came out too large in size. Only two join a III–V to a II–VI, and both came out about 0.2 eV too small. The other two, with silicon and copper chloride, came out 0.6 eV too small, and silicon-rich layers were left out of these rules after that was seen. Ten were measured on (001), where the offset depends on the interface's make-up, and all were calculated on (110). Barriers for electrons missed by 0.34 on average, their changes were no better than predicting none, and the gaps weren't scored.", "properties": {"barrier for holes": {"bar": "missed, with values 0.38 eV off on average against a bar of 0.34, though its error in a change is 0.17 where predicting no change has 0.49", "least_change_taken_as_resolved": "0.65 eV"}}, "failed": {"barrier for electrons": "an error in a change of 0.34 eV, against a bar of 0.17 and 0.33 for predicting no change"}}, "limits": "The atoms are at rest and the interfaces abrupt. Each layer is taken as coherent and uniform, whether or not it could be grown so. This method's gaps are mostly too small, by up to about 0.3 eV in cubic III–V compounds, 0.5 in cubic II–VI ones and 0.9 in ZnO, so it can close a narrow gap that is really open. Real interfaces between families mix and dope each other, which is left out. Against the centre of the top levels in cells of 256 atoms, in r²SCAN without spin–orbit coupling, an alloy's valence edge was mostly within 0.04 eV, but up to 0.12 too low in alloys of very unlike anions, whose highest, partly localised level lay up to 0.18 above it. The small cell also mixes the valleys, so the conduction edge can lie 0.3 eV above the cell's lowest level, and is then uncertain by about 0.1.", "definition": "A barrier is the step in energy that a carrier meets in passing from the first layer into the second, as the mean of the superlattice's two interfaces. For electrons it is the second layer's conduction edge less the first's, and for holes the first layer's valence edge less the second's.", "barriers_eV": {"HSE06": {"electrons": 0.11, "holes": -0.641}, "HSE06 with spin–orbit coupling": {"electrons": 0.11, "holes": -0.525}}, "alignment_as_calculated": "of type II, with electrons in the first layer and holes in the second, whose edges lie 1.79 eV apart, though its smaller barrier is near enough to zero for the method's error to change the type", "first_layer": {"material": "ZnSe", "cell": "four atoms", "unstrained_a_by_Vegards_law_A": 5.647, "mean_strain_in_plane_percent": 0.05, "strain_along_growth_axis_percent": -0.03, "mean_tensile_stress_in_plane_GPa": 0.1, "mean_bond_lengths_A": {"Zn–Se": 2.446}, "band_gap_eV": {"HSE06": 2.442, "HSE06 with spin–orbit coupling": 2.319}, "HSE06_valleys_above_conduction_edge_eV": {"Γ": [0.0], "L": [1.22, 1.22, 1.22, 1.22], "X": [1.38, 1.38, 1.39], "Δ": [1.51, 1.51, 1.51]}, "r2SCAN_splitting_of_top_two_valence_bands_eV": 0.002, "structure_before_relaxing": {"cell_A": [[3.995, 0.0, 0.0], [0.0, 5.65, 0.0], [0.0, 0.0, 3.992]], "symbols": ["Zn", "Se", "Zn", "Se"], "positions_A": [[0.0, 0.0, 0.998], [0.0, 1.412, 2.994], [1.998, 2.825, 2.994], [1.998, 4.238, 0.998]]}, "structure_after_relaxing": {"cell_A": [[3.995, 0.0, 0.0], [0.0, 5.65, 0.0], [0.0, 0.0, 3.992]], "symbols": ["Zn", "Se", "Zn", "Se"], "positions_A": [[0.0, 0.0, 0.998], [0.0, 1.412, 2.994], [1.998, 2.825, 2.994], [1.998, 4.238, 0.998]]}}, "second_layer": {"material": "In0.25Ga0.75P", "cell": "one special quasirandom structure of 32 atoms", "unstrained_a_by_Vegards_law_A": 5.548, "mean_strain_in_plane_percent": 1.84, "strain_along_growth_axis_percent": -0.94, "mean_tensile_stress_in_plane_GPa": 3.2, "mean_bond_lengths_A": {"Ga–P": 2.392, "In–P": 2.53}, "band_gap_eV": {"HSE06": 1.91, "HSE06 with spin–orbit coupling": 1.904}, "HSE06_valleys_above_conduction_edge_eV": {"Γ": [0.0], "L": [0.08, 0.09, 0.35, 0.35], "X": [0.25, 0.25, 0.18], "Δ": [0.25, 0.24, 0.21]}, "splitting_of_top_two_valence_bands_from_its_parents_under_this_strain_eV": 0.172, "small_cells_own_highest_level_above_the_valence_edge_eV": 0.004, "structure_before_relaxing": {"cell_A": [[7.99, 0.0, 0.0], [0.0, 11.3, 0.0], [0.0, 0.0, 7.761]], "symbols": ["In", "P", "In", "P", "Ga", "P", "Ga", "P", "Ga", "P", "In", "P", "Ga", "P", "Ga", "P", "Ga", "P", "In", "P", "Ga", "P", "Ga", "P", "Ga", "P", "Ga", "P", "Ga", "P", "Ga", "P"], "positions_A": [[0.0, 0.0, 0.97], [0.0, 1.412, 2.91], [1.998, 2.825, 2.91], [1.998, 4.238, 0.97], [0.0, 0.0, 4.85], [0.0, 1.412, 6.791], [1.998, 2.825, 6.791], [1.998, 4.238, 4.85], [0.0, 5.65, 0.97], [0.0, 7.062, 2.91], [1.998, 8.475, 2.91], [1.998, 9.888, 0.97], [0.0, 5.65, 4.85], [0.0, 7.062, 6.791], [1.998, 8.475, 6.791], [1.998, 9.888, 4.85], [3.995, 0.0, 0.97], [3.995, 1.412, 2.91], [5.993, 2.825, 2.91], [5.993, 4.238, 0.97], [3.995, 0.0, 4.85], [3.995, 1.412, 6.791], [5.993, 2.825, 6.791], [5.993, 4.238, 4.85], [3.995, 5.65, 0.97], [3.995, 7.062, 2.91], [5.993, 8.475, 2.91], [5.993, 9.888, 0.97], [3.995, 5.65, 4.85], [3.995, 7.062, 6.791], [5.993, 8.475, 6.791], [5.993, 9.888, 4.85]]}, "structure_after_relaxing": {"cell_A": [[7.99, 0.0, 0.0], [0.0, 11.3, 0.0], [0.0, 0.0, 7.772]], "symbols": ["In", "P", "In", "P", "Ga", "P", "Ga", "P", "Ga", "P", "In", "P", "Ga", "P", "Ga", "P", "Ga", "P", "In", "P", "Ga", "P", "Ga", "P", "Ga", "P", "Ga", "P", "Ga", "P", "Ga", "P"], "positions_A": [[-0.019, -0.048, 0.918], [-0.001, 1.328, 3.009], [2.018, 2.828, 2.927], [1.999, 4.334, 0.884], [-0.014, -0.023, 4.919], [-0.009, 1.535, 6.717], [2.013, 2.863, 6.784], [2.009, 4.356, 4.941], [-0.016, 5.67, 0.922], [-0.095, 6.992, 2.914], [2.012, 8.432, 2.937], [2.095, 9.871, 0.869], [-0.017, 5.673, 4.904], [0.002, 7.119, 6.8], [2.015, 8.453, 6.783], [1.994, 9.956, 4.964], [4.012, -0.044, 0.917], [3.997, 1.241, 2.908], [5.972, 2.829, 2.928], [5.992, 4.311, 0.87], [4.007, -0.035, 4.907], [4.012, 1.449, 6.799], [5.982, 2.853, 6.785], [5.981, 4.333, 4.957], [4.011, 5.668, 0.92], [4.087, 6.966, 2.925], [5.973, 8.431, 2.935], [5.898, 9.784, 0.962], [4.011, 5.666, 4.903], [3.994, 7.096, 6.783], [5.976, 8.442, 6.788], [5.993, 9.87, 4.879]]}}, "superlattice_before_relaxing": {"cell_A": [[7.99, 0.0, 0.0], [0.0, 11.3, 0.0], [0.0, 0.0, 31.512]], "symbols": ["Zn", "Se", "Zn", "Se", "Zn", "Se", "Zn", "Se", "Zn", "Se", "Zn", "Se", "Zn", "Se", "Zn", "Se", "Zn", "Se", "Zn", "Se", "Zn", "Se", "Zn", "Se", "Zn", "Se", "Zn", "Se", "Zn", "Se", "Zn", "Se", "Zn", "Se", "Zn", "Se", "Zn", "Se", "Zn", "Se", "Zn", "Se", "Zn", "Se", "Zn", "Se", "Zn", "Se", "Zn", "Se", "Zn", "Se", "Zn", "Se", "Zn", "Se", "Zn", "Se", "Zn", "Se", "Zn", "Se", "Zn", "Se", "In", "P", "In", "P", "Ga", "P", "Ga", "P", "Ga", "P", "In", "P", "Ga", "P", "Ga", "P", "Ga", "P", "In", "P", "Ga", "P", "Ga", "P", "Ga", "P", "Ga", "P", "Ga", "P", "Ga", "P", "In", "P", "In", "P", "Ga", "P", "Ga", "P", "Ga", "P", "In", "P", "Ga", "P", "Ga", "P", "Ga", "P", "In", "P", "Ga", "P", "Ga", "P", "Ga", "P", "Ga", "P", "Ga", "P", "Ga", "P"], "positions_A": [[7.99, 0.0, 0.998], [7.99, 1.412, 2.994], [1.998, 2.825, 2.994], [1.998, 4.238, 0.998], [7.99, 0.0, 4.99], [7.99, 1.412, 6.986], [1.998, 2.825, 6.986], [1.998, 4.238, 4.99], [7.99, 0.0, 8.981], [7.99, 1.412, 10.977], [1.998, 2.825, 10.977], [1.998, 4.238, 8.981], [7.99, 0.0, 12.973], [7.99, 1.412, 14.969], [1.998, 2.825, 14.969], [1.998, 4.238, 12.973], [7.99, 5.65, 0.998], [7.99, 7.062, 2.994], [1.998, 8.475, 2.994], [1.998, 9.888, 0.998], [7.99, 5.65, 4.99], [7.99, 7.062, 6.986], [1.998, 8.475, 6.986], [1.998, 9.888, 4.99], [7.99, 5.65, 8.981], [7.99, 7.062, 10.977], [1.998, 8.475, 10.977], [1.998, 9.888, 8.981], [7.99, 5.65, 12.973], [7.99, 7.062, 14.969], [1.998, 8.475, 14.969], [1.998, 9.888, 12.973], [3.995, 0.0, 0.998], [3.995, 1.412, 2.994], [5.993, 2.825, 2.994], [5.993, 4.238, 0.998], [3.995, 0.0, 4.99], [3.995, 1.412, 6.986], [5.993, 2.825, 6.986], [5.993, 4.238, 4.99], [3.995, 0.0, 8.981], [3.995, 1.412, 10.977], [5.993, 2.825, 10.977], [5.993, 4.238, 8.981], [3.995, 0.0, 12.973], [3.995, 1.412, 14.969], [5.993, 2.825, 14.969], [5.993, 4.238, 12.973], [3.995, 5.65, 0.998], [3.995, 7.062, 2.994], [5.993, 8.475, 2.994], [5.993, 9.888, 0.998], [3.995, 5.65, 4.99], [3.995, 7.062, 6.986], [5.993, 8.475, 6.986], [5.993, 9.888, 4.99], [3.995, 5.65, 8.981], [3.995, 7.062, 10.977], [5.993, 8.475, 10.977], [5.993, 9.888, 8.981], [3.995, 5.65, 12.973], [3.995, 7.062, 14.969], [5.993, 8.475, 14.969], [5.993, 9.888, 12.973], [7.972, 11.252, 16.885], [7.989, 1.328, 18.976], [2.018, 2.828, 18.894], [1.999, 4.334, 16.851], [7.976, 11.277, 20.886], [7.981, 1.535, 22.684], [2.013, 2.863, 22.751], [2.009, 4.356, 20.908], [7.974, 5.67, 16.889], [7.896, 6.992, 18.881], [2.012, 8.432, 18.904], [2.095, 9.871, 16.836], [7.973, 5.673, 20.871], [0.002, 7.119, 22.767], [2.015, 8.453, 22.75], [1.994, 9.956, 20.932], [4.012, 11.256, 16.884], [3.997, 1.241, 18.875], [5.972, 2.829, 18.895], [5.992, 4.311, 16.837], [4.007, 11.265, 20.874], [4.012, 1.449, 22.766], [5.982, 2.853, 22.752], [5.981, 4.333, 20.924], [4.011, 5.668, 16.887], [4.087, 6.966, 18.892], [5.973, 8.431, 18.902], [5.898, 9.784, 16.929], [4.011, 5.666, 20.87], [3.994, 7.096, 22.75], [5.976, 8.442, 22.755], [5.993, 9.87, 20.846], [7.972, 11.252, 24.657], [7.989, 1.328, 26.748], [2.018, 2.828, 26.666], [1.999, 4.334, 24.624], [7.976, 11.277, 28.658], [7.981, 1.535, 30.456], [2.013, 2.863, 30.523], [2.009, 4.356, 28.68], [7.974, 5.67, 24.662], [7.896, 6.992, 26.654], [2.012, 8.432, 26.676], [2.095, 9.871, 24.609], [7.973, 5.673, 28.644], [0.002, 7.119, 30.539], [2.015, 8.453, 30.523], [1.994, 9.956, 28.704], [4.012, 11.256, 24.656], [3.997, 1.241, 26.648], [5.972, 2.829, 26.667], [5.992, 4.311, 24.61], [4.007, 11.265, 28.646], [4.012, 1.449, 30.538], [5.982, 2.853, 30.524], [5.981, 4.333, 28.697], [4.011, 5.668, 24.659], [4.087, 6.966, 26.665], [5.973, 8.431, 26.674], [5.898, 9.784, 24.702], [4.011, 5.666, 28.643], [3.994, 7.096, 30.522], [5.976, 8.442, 30.528], [5.993, 9.87, 28.618]]}, "superlattice_after_relaxing": {"cell_A": [[7.99, 0.0, 0.0], [0.0, 11.3, 0.0], [0.0, 0.0, 31.512]], "symbols": ["Zn", "Se", "Zn", "Se", "Zn", "Se", "Zn", "Se", "Zn", "Se", "Zn", "Se", "Zn", "Se", "Zn", "Se", "Zn", "Se", "Zn", "Se", "Zn", "Se", "Zn", "Se", "Zn", "Se", "Zn", "Se", "Zn", "Se", "Zn", "Se", "Zn", "Se", "Zn", "Se", "Zn", "Se", "Zn", "Se", "Zn", "Se", "Zn", "Se", "Zn", "Se", "Zn", "Se", "Zn", "Se", "Zn", "Se", "Zn", "Se", "Zn", "Se", "Zn", "Se", "Zn", "Se", "Zn", "Se", "Zn", "Se", "In", "P", "In", "P", "Ga", "P", "Ga", "P", "Ga", "P", "In", "P", "Ga", "P", "Ga", "P", "Ga", "P", "In", "P", "Ga", "P", "Ga", "P", "Ga", "P", "Ga", "P", "Ga", "P", "Ga", "P", "In", "P", "In", "P", "Ga", "P", "Ga", "P", "Ga", "P", "In", "P", "Ga", "P", "Ga", "P", "Ga", "P", "In", "P", "Ga", "P", "Ga", "P", "Ga", "P", "Ga", "P", "Ga", "P", "Ga", "P"], "positions_A": [[7.988, 0.07, 0.897], [7.986, 1.377, 2.981], [1.997, 2.784, 2.986], [1.995, 4.218, 0.989], [7.989, -0.033, 4.969], [7.993, 1.383, 6.96], [2.002, 2.795, 6.965], [1.998, 4.21, 4.969], [7.994, -0.04, 8.946], [7.998, 1.372, 10.935], [2.009, 2.778, 10.944], [2.005, 4.208, 8.961], [7.997, -0.032, 12.933], [7.992, 1.485, 14.866], [2.023, 2.915, 15.041], [2.01, 4.189, 12.934], [7.987, 5.709, 0.874], [7.986, 7.024, 2.963], [1.995, 8.434, 2.988], [1.993, 9.887, 1.007], [7.989, 5.622, 4.964], [7.993, 7.031, 6.966], [2.001, 8.44, 6.964], [1.997, 9.857, 4.972], [7.997, 5.623, 8.967], [7.999, 7.035, 10.97], [2.005, 8.451, 10.945], [2.005, 9.858, 8.951], [8.002, 5.6, 12.955], [7.993, 7.045, 14.961], [2.028, 8.475, 14.972], [2.005, 9.854, 12.94], [3.986, 0.072, 0.863], [3.993, 1.37, 2.963], [5.987, 2.785, 2.989], [5.986, 4.228, 1.002], [3.996, -0.032, 4.964], [3.999, 1.38, 6.966], [5.995, 2.794, 6.963], [5.992, 4.209, 4.971], [4.004, -0.032, 8.965], [4.006, 1.367, 10.975], [6.001, 2.781, 10.932], [5.998, 4.211, 8.953], [4.004, -0.032, 12.99], [4.007, 1.39, 15.014], [5.976, 2.905, 15.001], [5.998, 4.197, 12.915], [3.988, 5.711, 0.881], [3.994, 7.025, 2.968], [5.989, 8.443, 2.967], [5.988, 9.889, 0.966], [3.996, 5.621, 4.964], [3.998, 7.031, 6.963], [5.995, 8.442, 6.967], [5.992, 9.854, 4.965], [4.001, 5.623, 8.96], [4.003, 7.041, 10.956], [6.002, 8.452, 10.976], [5.998, 9.851, 8.966], [4.002, 5.591, 12.922], [3.999, 6.998, 14.933], [5.968, 8.476, 15.044], [6.001, 9.847, 12.991], [7.973, 11.195, 16.971], [7.989, 1.367, 18.991], [2.016, 2.864, 18.904], [2.0, 4.366, 16.868], [7.974, 11.31, 20.907], [7.979, 1.563, 22.711], [2.009, 2.891, 22.773], [2.006, 4.381, 20.932], [7.971, 5.629, 17.01], [7.896, 7.034, 18.922], [2.009, 8.473, 18.904], [2.097, 9.866, 16.811], [7.972, 5.7, 20.9], [-0.002, 7.149, 22.787], [2.01, 8.484, 22.77], [1.991, 9.986, 20.947], [4.008, 11.186, 17.021], [3.994, 1.281, 18.916], [5.972, 2.864, 18.897], [5.993, 4.328, 16.835], [4.005, 11.294, 20.905], [4.007, 1.479, 22.787], [5.979, 2.879, 22.772], [5.979, 4.358, 20.942], [4.017, 5.625, 17.008], [4.085, 7.011, 18.932], [5.975, 8.463, 18.939], [5.893, 9.776, 16.964], [4.006, 5.692, 20.9], [3.991, 7.127, 22.775], [5.974, 8.473, 22.777], [5.992, 9.904, 20.876], [7.969, 11.287, 24.695], [7.986, 1.368, 26.79], [2.017, 2.867, 26.695], [1.995, 4.364, 24.646], [7.969, 11.304, 28.694], [7.98, 1.474, 30.551], [1.992, 2.795, 30.462], [1.998, 4.395, 28.722], [7.97, 5.698, 24.677], [7.892, 7.019, 26.661], [2.01, 8.457, 26.704], [2.091, 9.899, 24.635], [7.97, 5.715, 28.657], [-0.003, 7.142, 30.541], [1.993, 8.453, 30.498], [1.991, 9.996, 28.728], [4.008, 11.285, 24.671], [3.993, 1.278, 26.651], [5.967, 2.869, 26.702], [5.989, 4.339, 24.633], [4.006, 11.297, 28.64], [3.998, 1.474, 30.505], [5.991, 2.792, 30.49], [5.985, 4.369, 28.749], [4.008, 5.695, 24.68], [4.084, 6.985, 26.686], [5.968, 8.452, 26.68], [5.895, 9.816, 24.72], [4.007, 5.709, 28.686], [3.99, 7.148, 30.554], [5.989, 8.443, 30.456], [5.989, 9.91, 28.604]]}, "run_times": ["r²SCAN+rVV10 relaxation of a strained layer in VASP, 2 runs (4 to 32 atoms): 89 to 2,002 s each on 16 vCPUs (AMD EPYC).", "r²SCAN and HSE06 levels of a strained layer in VASP, 2 runs (4 to 32 atoms): 162 to 1,178 s each on 16 vCPUs (AMD EPYC).", "r²SCAN levels of a strained layer, without and with spin–orbit coupling, in VASP, 2 runs (4 to 32 atoms): 37 to 517 s each on 16 vCPUs (AMD EPYC, Intel Xeon).", "r²SCAN relaxation of the superlattice in VASP (128 atoms): 4,872 s on 60 vCPUs (AMD EPYC)."]}